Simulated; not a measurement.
{"formula": "Ba5In4Te4S7", "space_group": "Imm2", "property": "relaxed structure and ground state", "method": {"name": "B3LYP", "program": "dft", "in_general": "The crystal is relaxed with density functional theory in a plane-wave PAW code, using B3LYP, a hybrid functional that was fitted to molecules, with a fifth of exact exchange, with spin. DFT starts from a learned potential's guess (PET-MAD or PET-OMat) where that lies near the starting structure, and from the starting structure too where the guess goes far. A few collinear magnetic orders are tried wherever a moment survives, and the relaxation keeps the starting symmetry unless such an order lowers it. All this is at 0 K, for perfectly ordered crystals, without zero-point energy, spin–orbit coupling, a Hubbard U or long-range dispersion forces. Here r²SCAN relaxes each crystal first and searches its magnetic orders. B3LYP then relaxes it again on a coarser k-mesh, and its energy is corrected to the usual mesh by the change that r²SCAN shows between the two. In HSE06, where we tested it, that leaves an error of about 2 meV per atom in an insulator, and up to 20 in a metal. Where both functionals give a crystal no moments and a gap of over 0.15 eV, and r²SCAN shows that the coarser mesh displaces its structure, that is corrected in the same way.", "caveats": ["Spin–orbit coupling, which is left out, may narrow this gap. In our tests on 257 tellurides, pooled over methods from PBE and r²SCAN to hybrids and G₀W₀, it took 0.2 eV off the gap in the median, and up to 0.6."]}, "values": {"volume_Å3_per_atom": 34.27, "density_g_per_cm3": 4.56, "formation_energy_eV_per_atom": -1.548, "band_gap_eV": 2.3, "least_direct_gap_eV": 2.3, "magnetic_order": "none"}, "structure": {"cell": {"a": 4.461, "b": 40.475, "c": 7.593}, "sites": [["Ba", "2a", 0, 0, 0], ["Ba", "4d", 0, 0.1132, 0.1461], ["Ba", "4d", 0, 0.1821, 0.6457], ["In", "4d", 0, 0.3023, 0.6194], ["In", "4d", 0, 0.4473, 0.0056], ["Te", "4d", 0, 0.0875, 0.6386], ["Te", "4d", 0, 0.2387, 0.049], ["S", "2b", 0, 0.5, 0.1806], ["S", "4d", 0, 0.3404, 0.8723], ["S", "4d", 0, 0.3477, 0.3962], ["S", "4d", 0, 0.4481, 0.6764]], "relaxed_in": "B3LYP", "starting_structure": "a measured one from the Crystallography Open Database", "before_relaxation": {"space_group": "Imm2", "cell": {"a": 4.376, "b": 39.11, "c": 7.345}, "sites": [["Ba", "2a", 0, 0, 0], ["Ba", "4d", 0, 0.1141, 0.1521], ["Ba", "4d", 0, 0.1851, 0.652], ["In", "4d", 0, 0.3017, 0.6329], ["In", "4d", 0, 0.4457, 0.0138], ["Te", "4d", 0, 0.0891, 0.6554], ["Te", "4d", 0, 0.2405, 0.0737], ["S", "2b", 0, 0.5, 0.1836], ["S", "4d", 0, 0.3414, 0.8857], ["S", "4d", 0, 0.3464, 0.3995], ["S", "4d", 0, 0.4477, 0.6741]]}}, "measured": ["Measured at an unlisted temperature: a = 4.376 Å, b = 39.110 Å and c = 7.345 Å (Tan et al., Dalton Transactions, 2015; COD 7034476). The relaxed volume is 9.1% larger. In the measured cell, the relaxed fractional coordinates put every atom within 0.14 Å of its measured place."], "notes_on_the_results": {"notes": ["Relaxed Ba₅In₄Te₄S₇: space group Imm2, 20 atoms in the primitive cell, 34.27 Å³ per atom, 4.56 g/cm³", "Neighbours: Ba1 has 6 S (2 at 3.29 and 4 at 3.34 Å) [BaS₆ trigonal prism]. Ba2 has 6 S (2 at 3.33, 2 at 3.34 and 2 at 3.38 Å) and 2 Te at 3.88 and 3.99 Å. Ba3 has 4 S (2 at 3.17 and 2 at 3.18 Å) and 4 Te (1 at 3.82, 1 at 3.83 and 2 at 3.97 Å). In1 has 2 S at 2.46 and 2.50 Å (94° apart) and 2 Te at 2.83 Å [InS₂Te₂, with angles of 94, 104, 108 and 121°]. In2 has 2 S at 2.50 and 2.51 Å (121° apart) and 2 Te at 2.82 Å [InS₂Te₂ tetrahedron, angles 104 to 121°]. Te1 and Te2 have 2 In at 2.82 to 2.83 Å (104° apart) and 3 Ba at 3.82 to 3.99 Å. S1 has 2 In at 2.51 Å (116° apart) and 2 Ba at 3.29 Å. S2, S3 and S4 have 1 In at 2.46 to 2.50 Å and 4 Ba at 3.17 to 3.38 Å.", "Formation energy: −1.548 eV per atom, from bcc Ba (space group Im-3m), tetragonal In (space group I4/mmm), trigonal Te (space group P3_121) and orthorhombic S₈ (space group Fddd).", "Magnetism: no moments.", "r²SCAN had relaxed the crystal to 32.35 Å³ per atom.", "Band gap (B3LYP): 2.30 eV, direct, at Γ. The valence bands are as high at the zone-boundary point k = (0, 1, 0), to within 0.01 eV. Spin–orbit coupling, which is left out, may narrow this gap. In our tests on 257 tellurides, pooled over methods from PBE and r²SCAN to hybrids and G₀W₀, it took 0.2 eV off the gap in the median, and up to 0.6. On this structure r²SCAN's gap is 1.60 eV, and direct. Here k is in the reciprocal axes of the conventional cell."]}, "run_times": {"this_calculation": ["r²SCAN single point, 2 runs (20 atoms, 15 k-points): 19 s and 45 s (spin-polarised) on 4 vCPUs.", "r²SCAN single point, 2 runs (20 atoms, 80 k-points): 21 to 30 s each on 16 vCPUs (AMD EPYC).", "r²SCAN relaxation (20 atoms, 15 k-points, 7 steps): 21 s on 16 vCPUs (Intel Xeon).", "B3LYP relaxation (20 atoms, 15 k-points, 7 steps): 53 s on 32 vCPUs (AMD EPYC).", "r²SCAN single point with band energies (20 atoms, 15 k-points, bands at 38 k-points): 17 s on 16 vCPUs (AMD EPYC).", "r²SCAN single point with band energies (20 atoms, 15 k-points, bands at 8 k-points): 25 s on 4 vCPUs (Intel Xeon).", "B3LYP single point with band energies (20 atoms, 15 k-points, bands at 3 k-points): 40 s on 32 vCPUs (AMD EPYC).", "Together these used 79 vCPU-minutes."]}}